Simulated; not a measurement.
{"material": "Pm-3n Nb₃Te(110) on Fm-3m Rh(110)", "family": "joints between two conductors", "design": {"substrate": "Rh", "film": "Nb3Te", "fit": 1}, "method": "One abrupt interface between two stoichiometric slabs in vacuum, at 0 K, with the film strained to the substrate. Indices are on the axes of each space group's standard setting. Each crystal was relaxed beforehand in r²SCAN+rVV10 in VASP. The learned potential PET-MAD ranked its faces and endings, and with D3 chose the arrangement, and but for magnetic metals and some other magnets set the film's thinning and inner displacements and each slab's far face, which DFT holds as they are. r²SCAN+rVV10 in our DFT code (PAW, 480 eV, dipole correction) relaxed up to 6 Å on each side of the interface, and the same atoms of each slab alone, for up to three pairs of endings. The values are those of the pair with the highest work of separation less the cost of its two cuts, which is the potential's less what the bare slabs gain in DFT.", "check_against_measurements": {"summary": "The works were compared with published values for 30 pairs. The 6 pairs of solid elements, whose values rest on estimated surface energies, were 0.27 J/m² off (root mean square), but the 24 of a metal on a carbide, nitride or boride, mostly measured as liquid drops and then raised by 28% (the median by which the solid metals' calculated surface energies exceed their liquids' measured surface tensions), were 1.3 J/m² too high on average, and their differences hardly beat predicting none (1.15 against 1.26 J/m²). The work functions of 41 faces, nearly all of elements, were 0.31 eV off, and 0.11 eV too low on average. Works between other compounds, and the distance, are unchecked. About a fifth of the library was added after this comparison: most of its magnets, ordered alloys and semimetals, every crystal of over 24 atoms, and those with Pr, Nd or a noble gas.", "properties": {"work of separation": {"bar": "missed, with an error in a change of 1.18 J/m², against a bar of 0.45 and 1.44 for predicting no change", "least_change_taken_as_resolved": "1.45 J/m²"}, "contact potential": {"bar": "missed, with an error in a change of 0.41 eV, against a bar of 0.30 and 0.82 for predicting no change", "least_change_taken_as_resolved": "0.45 eV"}}}, "warnings": ["Nothing tests how far the two crystals would react in time, or whether this interface could be grown. Other faces, endings or oxygen contents can give very different values."], "caution": "Some of these results are doubtful; see the notes after them.", "substrate": {"formula": "Rh", "space_group": "Fm-3m", "lattice_lengths_A": [3.795, 3.795, 3.795], "face": "(110)", "cells_in_the_ending": 1, "outer_planes_before_relaxing": "Rh, Rh at 1.3 Å, Rh at 2.7 Å", "bare_work_function_eV": 4.55}, "film": {"formula": "Nb3Te", "space_group": "Pm-3n", "lattice_lengths_A": [5.254, 5.254, 5.254], "face": "(110)", "cells_in_the_ending": 1, "outer_planes_before_relaxing": "Nb₂, Nb₂ at 0.9 Å, Nb₂ at 1.9 Å, Te₂ at 2.8 Å", "on_the_relaxed_bare_face": "each element's outermost atom lies at a depth of 0.0 Å for Nb and 2.7 Å for Te", "note": "The lattice lengths are the unstrained crystal's, and the bare levels the strained film's.", "bare_work_function_eV": 3.57}, "fit": "1 cell of Nb₃Te(110) on 4 of Rh(110), with [001] along [1-10], in 40.7 Å² and 68 atoms; the film is strained by +2.1% and +2.1% in the plane and −1.3% along its normal", "values": {"work_of_separation_J_per_m2": 6.18, "shortest_distance_across_A": 2.44, "contact_potential_eV": -0.97}, "standard_errors": {}, "definitions": {"work_of_separation_J_per_m2": "The energy to part the interface into two relaxed slabs, with the film still strained.", "shortest_distance_across_A": "The shortest distance between an atom of the substrate and one of the film.", "contact_potential_eV": "The film's work function less the substrate's, on the bare faces that join."}, "search": ["the learned potential PET-MAD, with D3's dispersion, relaxed 30 placings of 3 pairs of endings, and has a work of separation of 6.61 J/m² for this one", "Nb₃Te ends, before relaxing and in one cell of its face, in Nb₂, Nb₂ at 0.9 Å, Nb₂ at 1.9 Å, Te₂ at 2.8 Å"], "other_endings": [], "bonding": "shortest distance across 2.44 Å (Nb–Rh, the film's atom first); contacts within 1.17 times their covalent radii and 0.7 Å of both atoms' shortest: Nb–Rh 61.4 per nm² at 2.44–3.10 Å", "structure": {"cell_A": [[5.366, 0.0, 0.0], [0.0, 7.589, 0.0], [0.0, 0.0, 40.32]], "symbols": "Rh Rh Rh Rh Rh Rh Rh Rh Rh Rh Rh Rh Rh Rh Rh Rh Rh Rh Rh Rh Rh Rh Rh Rh Rh Rh Rh Rh Rh Rh Rh Rh Rh Rh Rh Rh Te Te Nb Nb Nb Nb Nb Nb Te Te Nb Nb Nb Nb Nb Nb Te Te Nb Nb Nb Nb Nb Nb Te Te Nb Nb Nb Nb Nb Nb", "substrate_atoms": 36, "positions_from_the_learned_potential_A": [[0.01, 7.59, 7.34], [1.34, 1.9, 8.54], [2.68, 0.0, 9.9], [1.34, 1.9, 11.27], [0.0, 0.0, 12.56], [1.33, 1.9, 13.92], [5.37, 0.04, 15.33], [1.35, 1.82, 16.72], [5.37, 4.3, 18.0], [0.01, 3.79, 7.34], [1.34, 5.69, 8.54], [2.68, 3.8, 9.9], [1.34, 5.69, 11.27], [0.0, 3.79, 12.56], [1.34, 5.69, 13.9], [0.0, 3.79, 15.28], [1.4, 5.76, 16.49], [0.01, 2.01, 18.95], [2.69, 7.59, 7.34], [4.03, 1.9, 8.54], [0.0, 0.0, 9.9], [4.03, 1.9, 11.27], [2.68, 0.0, 12.56], [4.04, 1.9, 13.92], [2.68, 0.07, 15.29], [4.02, 1.82, 16.72], [2.68, 6.35, 18.71], [2.69, 3.79, 7.34], [4.03, 5.69, 8.54], [0.0, 3.8, 9.9], [4.03, 5.69, 11.27], [2.68, 3.79, 12.56], [4.02, 5.69, 13.9], [2.68, 3.71, 15.23], [3.97, 5.76, 16.49], [2.68, 3.8, 17.92], [5.36, 2.17, 32.98], [2.67, 5.96, 32.98], [2.68, 3.03, 32.05], [5.35, 5.1, 32.05], [1.33, 0.27, 31.12], [4.02, 0.27, 31.12], [2.67, 4.95, 30.28], [5.36, 3.19, 30.27], [5.36, 5.97, 29.33], [2.68, 2.16, 29.33], [2.67, 6.92, 28.47], [5.36, 1.21, 28.47], [1.33, 4.06, 27.52], [4.02, 4.06, 27.52], [2.67, 1.21, 26.6], [5.36, 6.92, 26.59], [5.36, 2.17, 25.69], [2.68, 5.96, 25.69], [2.67, 3.12, 24.78], [5.36, 5.0, 24.78], [1.34, 0.28, 23.89], [4.01, 0.28, 23.89], [2.68, 5.04, 22.95], [5.36, 3.09, 22.93], [5.36, 5.95, 22.04], [2.67, 2.2, 21.99], [2.67, 7.0, 21.16], [5.35, 1.07, 21.18], [1.35, 4.16, 20.23], [4.01, 4.15, 20.24], [2.69, 1.37, 19.02], [0.0, 7.14, 18.16]], "relaxed_positions_A": [[0.01, 7.59, 7.34], [1.34, 1.9, 8.54], [2.68, 0.0, 9.9], [1.34, 1.9, 11.27], [0.0, 0.0, 12.56], [1.33, 1.9, 13.92], [5.37, 0.04, 15.33], [1.35, 1.85, 16.71], [5.36, 4.24, 17.98], [0.01, 3.79, 7.34], [1.34, 5.69, 8.54], [2.68, 3.8, 9.9], [1.34, 5.69, 11.27], [0.0, 3.79, 12.56], [1.34, 5.7, 13.91], [-0.0, 3.78, 15.27], [1.39, 5.74, 16.49], [-0.0, 1.95, 18.94], [2.69, 7.59, 7.34], [4.03, 1.9, 8.54], [0.0, 0.0, 9.9], [4.03, 1.9, 11.27], [2.68, 0.0, 12.56], [4.03, 1.9, 13.92], [2.68, 0.05, 15.27], [4.02, 1.85, 16.71], [2.68, 6.38, 18.71], [2.69, 3.79, 7.34], [4.03, 5.69, 8.54], [0.0, 3.8, 9.9], [4.03, 5.69, 11.27], [2.68, 3.79, 12.56], [4.03, 5.7, 13.91], [2.68, 3.72, 15.23], [3.98, 5.74, 16.49], [2.68, 3.82, 17.9], [5.36, 2.12, 33.02], [2.68, 5.9, 33.02], [2.68, 2.98, 32.08], [5.36, 5.05, 32.08], [1.34, 0.22, 31.15], [4.03, 0.22, 31.15], [2.68, 4.89, 30.31], [5.36, 3.13, 30.31], [5.36, 5.91, 29.37], [2.68, 2.11, 29.37], [2.68, 6.87, 28.5], [5.36, 1.15, 28.5], [1.34, 4.01, 27.56], [4.02, 4.01, 27.56], [2.68, 1.16, 26.63], [5.36, 6.86, 26.63], [5.36, 2.11, 25.72], [2.68, 5.91, 25.72], [2.68, 3.07, 24.82], [5.36, 4.95, 24.82], [1.34, 0.22, 23.92], [4.01, 0.22, 23.92], [2.68, 4.97, 22.97], [5.36, 3.05, 22.96], [5.36, 5.89, 22.06], [2.68, 2.15, 22.05], [2.68, 6.98, 21.18], [5.36, 1.03, 21.2], [1.35, 4.1, 20.25], [4.01, 4.1, 20.25], [2.68, 1.42, 19.08], [-0.0, 7.09, 18.2]], "largest_force_eV_per_A": 0.04}, "notes_on_the_results": {"warnings": ["The joined cell has rearranged, moving an atom of Rh in Rh by 3.3 Å, and another search could end elsewhere.", "The crystals have begun to react or mix, and the values include that. These atoms have lost at least half of their shortest bonds to their own crystal, and are bonded to the other: 1 Rh of Rh (from Rh to Nb)."]}, "run_times": ["structure search with the learned potential PET-MAD and D3 (68 atoms): 249 s on 16 vCPUs (AMD EPYC).", "r²SCAN+rVV10 relaxation of a slab in our DFT code, 3 runs (32 to 68 atoms): 23 to 200 s each on 16 vCPUs (AMD EPYC, Intel Xeon).", "r²SCAN+rVV10 single point of a slab in our DFT code, 3 runs (32 to 68 atoms): 16 to 88 s each on 16 vCPUs (AMD EPYC, Intel Xeon)."]}